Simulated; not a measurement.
{"formula": "Y4AgAl3", "space_group": "P4/mmm", "property": "relaxed structure and formation energy", "method": {"name": "r²SCAN", "program": "dft", "known_error": "On alloys and other crystals with few anions or none in our tests, it missed measured formation enthalpies by 0.05 eV per atom and volumes by 1.5% on average. Its competing phases and elements may have used any of our builds. Put on one zero, their energies agreed within 0.13 meV per atom in nine of ten, but about one magnetic run in fifty ended in another state."}, "notes": ["The hull is built from a list of measured and predicted phases of these elements, in the same method. Most of those were relaxed by a learned potential and then loosely by DFT, which in a few left the potential's cell as it was.", "In our tests the cohesive energies of 22 transition metals missed by 0.4 eV per atom on average, and a compound carries its elements' errors in proportion.", "The states at the Fermi level are averaged over about 0.1 eV.", "A label such as Y1 counts that element's sites, in the structure's order.", "The formation energy is relative to hcp Y (ferromagnetic in r²SCAN, unlike the real metal; the moments lower that metal by about 40 meV per Y atom), fcc Ag and fcc Al.", "Our list of phases has no other structure of this formula, so none was compared."], "structure": {"cell": {"a": 3.586, "c": 14.666}, "sites": [["Y", "2g", 0, 0, 0.1267], ["Y", "2g", 0, 0, 0.376], ["Ag", "1c", 0.5, 0.5, 0], ["Al", "1d", 0.5, 0.5, 0.5], ["Al", "2h", 0.5, 0.5, 0.2507]], "relaxed_in": "r²SCAN", "before_relaxation": {"source": "a guess, made by putting other elements into a known structure and scaling its cell", "space_group": "P4/mmm", "cell": {"a": 3.47, "c": 15.672}, "sites": [["Y", "2g", 0, 0, 0.1145], ["Y", "2g", 0, 0, 0.3709], ["Ag", "1c", 0.5, 0.5, 0], ["Al", "1d", 0.5, 0.5, 0.5], ["Al", "2h", 0.5, 0.5, 0.2413]]}}, "values": {"formation_energy_eV_per_atom": -0.408, "energy_above_hull_meV_per_atom": 32, "cohesive_energy_eV_per_atom": 4.17, "band_gap_eV": 0.0, "states_at_fermi_level_per_eV_per_atom": 0.56, "unenhanced_sommerfeld_coefficient_mJ_per_K2_per_mol_of_atoms": 1.32, "density_g_per_cm3": 4.79, "volume_Å3_per_atom": 23.58, "magnetic_order": "none", "dimensions_of_bonding": 3, "is_polar": false, "nearest_neighbours_Å": {"Y–Al": 3.12, "Y–Ag": 3.14}, "neighbours": {"Y1": "4 Al at 3.12 Å, 4 Ag at 3.14 Å and 6 Y (4 at 3.59, 1 at 3.66 and 1 at 3.72 Å)", "Y2": "8 Al (4 at 3.12 and 4 at 3.13 Å) and 6 Y (4 at 3.59, 1 at 3.64 and 1 at 3.66 Å)", "Ag": "8 Y at 3.14 Å and 4 Ag at 3.59 Å", "Al1": "8 Y at 3.12 Å", "Al2": "8 Y (4 at 3.12 and 4 at 3.13 Å)"}, "shortest_distances_of_other_pairs_Å": {"Al–Al": 3.59, "Ag–Al": 3.68}, "lowest_mixture_of_other_formulas": [{"formula": "YAl", "space_group": "Pbcm", "share_of_atoms": 0.75, "formation_energy_eV_per_atom": -0.479, "structure_is_by_analogy": true}, {"formula": "YAg", "space_group": "Pm-3m", "share_of_atoms": 0.25, "formation_energy_eV_per_atom": -0.323, "structure_is_from": "the Materials Project"}], "energy_above_that_mixture_meV_per_atom": 32}, "notes_on_the_results": {"notes": ["DFT reaches this structure both by itself and after a learned potential has taken the relaxation's first steps. No distortion of lower symmetry was looked for, except any that an order of spins or orbitals brings, so the crystal may be unstable against one.", "No lower state came from starting with parallel or opposed spins."]}, "run_times": {"relaxation_and_ground_state": ["The learned potential PET-MAD, first guess at the structure, which DFT may not use (8 atoms): 16 s on 4 vCPUs (AMD EPYC).", "r²SCAN single point, 13 runs: from 7 s (8 atoms, 196 k-points, light settings) to 24 s (16 atoms, 98 k-points, spin-polarised, light settings) on 4 vCPUs (AMD EPYC), summing to 3.0 min.", "r²SCAN single point (16 atoms, 128 k-points, spin-polarised, light settings): 14 s on 16 vCPUs (AMD EPYC).", "r²SCAN relaxation, 3 runs (8 atoms): from 8 s (72 k-points, 2 steps) to 19 s (256 k-points, 5 steps) on 4 vCPUs (AMD EPYC), summing to 42 s.", "r²SCAN single point with band energies (8 atoms, 256 k-points, bands at 130 k-points): 6 s on 16 vCPUs (AMD EPYC).", "Together these used 21 vCPU-minutes."]}}